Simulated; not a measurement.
{"fragment": "CH3CH2I", "formula": "C2H5I", "covered_by": "CH2CHCH2*, 3 in the cell, or 2.9 a nm²", "face": "Ir(111)", "about": "Part of a network of reactions for the thermal atomic layer deposition of Ir on itself. The slab was cut from the crystal at rev-vdW-DF2's lattice (a = 3.859 Å), and is 11.1 Å thick, with its lowest 67% of atoms held. In rev-vdW-DF2's tests of this slab with Cl, CO and an adatom, a finer k-mesh than the energies' moved an energy of adsorption by up to 0.02 eV (1.0%), a wider cell (where the site was the same) by 0.05 eV (2.3%), and more held layers by 0.06 eV (2.9%), where the percentages are of those energies' mean size.", "method": "Plane-wave PAW DFT in our DFT code. rev-vdW-DF2 made the structures and vibrations, from starts that learned potentials proposed, and r²SCAN+rVV10, optB88-vdW and RPBE are single points on those structures. optB88-vdW is close kin to rev-vdW-DF2, so their agreement shows little. RPBE has no dispersion, so it binds large fragments too weakly, to the slab and to each other. A star marks what is adsorbed. Energies are electronic, with no zero-point energy unless they say so. PET-MAD ran with D3 dispersion. The slab is Ir96, with its lowest 64 atoms held, in a cell of 1.03 nm² by 30 Å, with a dipole correction. Its k-mesh is 2×2 shifted for structures and 3×3 shifted for energies, which are extrapolated from a Gaussian smearing of 0.2 eV. Each energy had a search for lower electronic states. rev-vdW-DF2's also tested for a magnet, and the other methods have spin only where it found one. In a bond or a structure the slab's atoms are marked (s) and the layer's (l), and z is from the slab's highest atom under the layer alone. Atoms count as bonded within 1.22 times the sum of their covalent radii plus 0.1 Å, and hollows of different stacking aren't told apart. Wavenumbers are with the slab held still, so by the reduced mass the stretch of a bond to one of its atoms is too low, by up to about half where that atom is much the lighter. The layer is held still too, so the stretch of a heavy atom's bond to one of its light atoms can be several times too low. The layer's copies are spectators, and whatever the equation names is added to them. Every structure has that same count, which stay whole on the slab but are arranged anew, and its energy is taken against the layer alone, as its own search arranged it, which needn't be the lowest way. What is added can squeeze the spectators into the rest of a small cell, which can cost more than on a wide face at this coverage. Only a metal atom that is added, bare or in a complex, may bond to spectators, and not if one of its ligands is their like. Any other bond to one counts as another species, and so as another step. Whether such a layer would form, or last at a process's temperature, isn't tested here.", "the_layer_alone_in_rev-vdW-DF2": {"copies_by_their_bonds": {"C to 1 Ir (×3)": 3}}, "known_errors": ["Against 9 binding energies of H, O and small molecules on Ru, Rh and Ir, derived from measurements, the mean absolute error was 0.33 eV (29% of the mean size) in rev-vdW-DF2, 0.49 (43%) in r²SCAN+rVV10, 0.33 (29%) in optB88-vdW and 0.29 (25%) in RPBE. In rev-vdW-DF2, all of them were too strong. RPBE's error is mostly that of NH₃ and two alkanes, which it binds too weakly or not at all. In rev-vdW-DF2, 7 differences between them of over 0.2 eV (0.61 on average) were 25% off, and 100% had the right sign. So rev-vdW-DF2 missed our pass mark (0.2 eV and 25%, with differences under 50% off and 85% right in sign). Trends between faces are barely tested. No measured case had a halogen, a precursor or a large ligand, or was on Mo or a compound.", "That check is of clean faces. Among spectators only two values were checked, water's binding among O on Ru and CO's barrier to burning among O on Rh (with 0.44 of a layer, against the measured 0.5), and the mean absolute error was 0.18 eV (20% of the mean size) in rev-vdW-DF2, 0.33 (37%) in r²SCAN+rVV10, 0.18 (21%) in optB88-vdW and 0.27 (30%) in RPBE. These are too few for a pass.", "A lower arrangement may exist. A fragment that is no step's reactant has seldom had such a start.", "Of 161 random states and tops on covered faces, a search twice as long from another seed found one lower by over 0.1 eV for 29 (18%), by 1.12 eV at most, and only a higher one for 25. It found one for 1 of the 2 that had none.", "In 14 random cases with no spin in the narrower cells, VASP's r²SCAN+rVV10 gave the saddles' heights over their two ends within 0.008 eV of this program's on average (1.0% of their mean size), and 0.04 eV at worst."], "search": "The learned potential PET-MAD relaxed 72 starts, and then 32 changes to the lowest. Another learned potential relaxed the lowest again. DFT relaxed 4 of the proposed structures.", "reaction": "CH3CH2I(g) → CH3CH2I*", "its_energy_eV": {"covered": {"rev-vdW-DF2": -0.82, "r²SCAN+rVV10": -1.0, "optB88-vdW": -0.81, "RPBE": 0.79, "range": "1.79 eV, 209% of their mean size (0.19 eV without RPBE)", "signs": "differ, but only by RPBE's"}, "clean": {"rev-vdW-DF2": -1.17, "r²SCAN+rVV10": -1.42, "optB88-vdW": -1.13, "RPBE": -0.15}}, "rise_from_the_clean_face_eV": {"rev-vdW-DF2": 0.35, "r²SCAN+rVV10": 0.42, "optB88-vdW": 0.33, "RPBE": 0.94, "range": "0.61 eV, 120% of their mean size (0.09 eV without RPBE)", "signs": "agree"}, "in_rev-vdW-DF2": {"bonded": "I to 1 Ir", "bonded_on_the_clean_face": "I to 3 Ir", "bonds_to_the_slab_Å": {"I8–Ir(s)": [2.68]}, "own_bonds_Å": {"C1–H2": 1.1, "C1–H3": 1.1, "C1–H4": 1.1, "C1–C5": 1.51, "C5–H6": 1.1, "C5–H7": 1.1, "C5–I8": 2.21}, "bader_charge_e": 0.21, "bader_charges_e": {"C1": 0.03, "H2": 0.01, "H3": 0.03, "H4": 0.01, "C5": -0.14, "H6": 0.03, "H7": 0.06, "I8": 0.19}, "work_function_eV": {"the_layer_alone": 4.14, "with_it": 3.88}, "wavenumbers_cm-1": "38 47 63 91 99 116 247 269 437 715 934 950 1041 1160 1206 1355 1392 1426 1428 2905 2925 2962 3007 3034", "to_the_nearest_spectators_Å": ["I8–H(l) 2.83", "I8–H(l) 3.18", "I8–H(l) 3.29"], "structure_Å": "C1 0.00 0.00 3.52; H2 0.05 -0.81 4.25; H3 0.44 -0.35 2.57; H4 0.62 0.84 3.89; C5 -1.41 0.48 3.30; H6 -1.93 0.82 4.20; H7 -1.49 1.22 2.49; I8 -2.69 -1.13 2.51; Ir(s) -2.73 -0.82 -0.16; H(l) -5.51 -0.82 2.52; H(l) -2.79 -4.31 2.38; H(l) -0.11 -3.15 2.19"}, "run_times": ["a search for a fragment's layers with the learned potential PET-MAD (152 atoms): 3,305 s on 16 vCPUs (AMD EPYC).", "anneals by molecular dynamics, and relaxations with a learned potential, and not DFT (120 atoms): 92 s on one shared H100.", "relaxations with a learned potential, and not DFT, 2 runs (120 to 128 atoms): 2 s each on one shared H100.", "rev-vdW-DF2 relaxation of a slab in our DFT code, 8 runs (120 to 128 atoms): 122 to 688 s each on 16 vCPUs (AMD EPYC, Intel Xeon).", "rev-vdW-DF2 single point on a slab in our DFT code, with a search for lower electronic states, 3 runs (120 to 128 atoms): 51 to 796 s each on 16 vCPUs (AMD EPYC, Intel Xeon).", "a search for a fragment's poses with the learned potential PET-MAD (104 atoms): 431 s on 16 vCPUs (AMD EPYC).", "a search for a fragment's poses among spectators with the learned potential PET-MAD (128 atoms): 602 s on 16 vCPUs (Intel Xeon).", "r²SCAN+rVV10 single point on a slab in our DFT code, with a search for lower electronic states, 2 runs (120 to 128 atoms): 239 to 373 s each on 16 vCPUs (AMD EPYC, Intel Xeon).", "optB88-vdW single point on a slab in our DFT code, with a search for lower electronic states, 2 runs (120 to 128 atoms): 68 to 108 s each on 16 vCPUs (AMD EPYC).", "RPBE single point on a slab in our DFT code, with a search for lower electronic states, 2 runs (120 to 128 atoms): 60 to 190 s each on 16 vCPUs (AMD EPYC, Intel Xeon).", "rev-vdW-DF2 force constants of an adsorbate by finite differences in our DFT code, 2 runs (128 atoms): 1,982 to 2,314 s each on 16 vCPUs (Intel Xeon)."]}